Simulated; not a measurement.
{"formula": "Ta2Mn3Si", "space_group": "P6_3/mmc", "property": "magnetocrystalline anisotropy and orbital moments", "method": {"name": "r²SCAN with spin–orbit coupling, in the projected form, by second variation, summed by tetrahedra, without the spins' canting", "program": "dft", "known_error": "On 20 ferromagnetic metals in our tests, given their measured structures and orders, it had the measured easy direction for 16 and the anisotropy constant within a factor of two for 10, but another order can reverse its sign. r²SCAN has no unique form for spins that can tilt. On 60 random magnets with small cells, in the DFT code but with smearing, older PAW data and coarser k-meshes, the spin–orbit part in its multicollinear form, which we trust less, differed from the projected form's by a median of 21%, and had the other sign for 6."}, "notes": ["With so heavy an element, second variation can be a third off a self-consistent result.", "The anisotropy is for 0 K, and includes the dipolar energy. We haven't tested the orbital moments against measurements.", "The remaining notes are on the crystal's structure and ground state.", "r²SCAN can give a metal moments that are too large, or that the real one lacks, and can choose the wrong order."], "values": {"anisotropy_constant_MJ_per_m3": 1.02, "anisotropy_energy_meV_per_magnetic_atom": 0.17, "easy_axis": "c", "direction_is_clear_of_the_k_point_error": true, "orbital_moments_μB": {"spins along c": {"Ta": -0.007, "Mn": 0.006}, "spins along a": {"Ta": -0.01, "Mn": 0.013}}}, "structure": {"cell": {"a": 4.895, "c": 7.795}, "sites": [["Ta", "4f", "1/3", "2/3", 0.0641], ["Mn", "6h", 0.8296, 0.6592, 0.25], ["Si", "2a", 0, 0, 0]], "relaxed_in": "r²SCAN", "starting_structure": "a calculated one, made by putting other elements into a structure from the Materials Project or the Crystallography Open Database and relaxing it with the learned potential PET-OMat"}, "ground_state": {"method": "r²SCAN", "program": "dft", "energy_above_hull_meV_per_atom": 0, "magnetic_order": "antiferromagnetic"}, "notes_on_the_results": {"notes": ["In the calculated order, spins are parallel out to 2.50 Å, and opposed in all of the Mn–Mn pairs at 4.16 Å and in none at 4.24 Å. The real crystal's pattern can be another.", "Spin–orbit coupling is added to the collinear state by second variation. In r²SCAN the spin moments within atomic spheres are Ta ±0.14, Mn ±2.00 μB.", "The easy axis is c. Spins at right angles to it, along a, cost 0.171 meV per magnetic atom more, so K = 1.02 MJ/m³, to within about 0.14 from the k-points and how they are summed.", "In meV per magnetic atom, the energy along a less that along c is made of +0.294 from spin–orbit coupling in second variation with smearing, −0.048 from removing the smearing and −0.074 from the dipolar fields between the atoms (without a sample's shape). Half the change in each element's spin–orbit energy is Ta +0.197, Mn +0.083, Si +0.006. That splits what two elements cause together equally between them, and would add up to the first part if second order were exact.", "Orbital moments are means over a site's atoms, projected on orthogonalised (Löwdin) atomic orbitals, in second variation, and positive where parallel to the atom's spin.", "The dipolar part is summed over the spin density of the run without spin–orbit coupling. It leaves out each atom's field on itself, taking an atom to be all the points that lie nearest to it.", "In its projected form, r²SCAN sees the spin density only along the direction that is being tested, so a tilt of the spins away from that direction has no exchange field. Symmetry lets the spins cant when they lie along some of these directions. The projected form leaves out the energy of that canting, which can exceed the whole anisotropy, and reverse its sign.", "The finest k-mesh has 8,640 points. The directions' energies are summed on it by tetrahedra, which have no smearing but converge more slowly with the k-mesh. The density, the spin and orbital moments and the elements' shares have a Gaussian smearing of 0.1 eV. The PAW data and the cutoff, of 528 eV, are the defaults of the DFT code."]}, "run_times": {"this_property": ["r²SCAN single point (12 atoms, 320 k-points, spin-polarised): 50 s on 4 vCPUs (Intel Xeon).", "NumPy and SciPy, dipolar sum over the spin density: 9 s on 4 vCPUs (Intel Xeon).", "r²SCAN single point with force-theorem magnetic anisotropy, continued from the converged state, 2 runs (12 atoms, 320 k-points, spin-polarised): 8.9 min (2,560-point k-mesh for the non-self-consistent bands) and 19 min (8,640-point k-mesh for the non-self-consistent bands) on 4 vCPUs (Intel Xeon).", "Together these used 2.0 vCPU-hours."]}}